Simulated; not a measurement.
{"formula": "SrScSi4N7", "space_group": "P6_3mc", "property": "lattice thermal conductivity", "of": {"temperature_K": 600}, "method": {"name": "the phonons' Boltzmann equation with three-phonon, four-phonon and isotope scattering, and wave-like tunnelling between branches, on forces from r²SCAN", "program": "The DFT code, phono3py 4.13 and FourPhonon 1.3, with our own scripts for the force constants", "known_error": "In our test of r²SCAN near 300 K on 44 crystals that are bonded in three dimensions, it lay typically 13% above single crystals' measured values and 50% above polycrystals', and one in ten was off by a factor of 2."}, "notes": ["The crystal is taken as perfectly ordered, and any mixing of its elements on one kind of site, as in a solid solution, would usually lower the conductivity, and greatly if their masses differ widely.", "The conductivity is a mean over directions, for the perfect lattice as it is at 0 K, whether or not that survives to this temperature.", "The force constants were fitted to the forces in 54 randomly displaced supercells, with Born charges found by perturbation theory with r²SCAN.", "The strongest bonds set the cubic forces' share, which says little of a loosely held atom.", "The carriers' medians are weighted by the heat that each mode carries, and that of the free path needn't be the product of the other two. These medians follow whichever modes still carry the heat, so more scattering can raise them.", "Branches are counted from the lowest at each wavevector.", "The phonons' mesh has 245 wavevectors, and a listed mode's share of the heat is that of all its equivalent wavevectors together. The modes nearest Γ also stand for the longer waves that the mesh misses, so their shares, and those of the lowest frequencies, depend on the mesh.", "Tunnelling between branches is in the conductivity, and is left out of the shares of the heat and of the medians.", "The grains' walls are taken to scatter every phonon.", "An element's sites are numbered in the order in which the structure lists them.", "Wavevectors q are in the reciprocal axes of the conventional cell.", "The remaining notes are on the crystal's structure and ground state.", "The gap in r²SCAN is typically 20 to 30% too narrow, by our tests."], "values": {"conductivity_W_per_m_K": 6.0, "conductivity_by_axis_W_per_m_K": {"a": 5.7, "b": 5.7, "c": 6.4}, "isotopically_pure_conductivity_W_per_m_K": 6.0, "conductivity_in_100_nm_grains_W_per_m_K": 4.4, "frequency_below_which_heat_is_carried_in_100_nm_grains_cm-1": {"50%": 169, "90%": 508}, "percent_of_heat_by_the_lowest_three_branches_in_100_nm_grains": 40, "lattice_thermal_diffusivity_mm2_per_s": 1.9, "isochoric_heat_capacity_MJ_per_m3_K": 3.19, "heat_carriers": {"median_free_path_nm": 17, "median_speed_km_per_s": 4.5, "median_lifetime_ps": 4.6, "percent_of_heat_capacity_that_carries_half_the_heat": 0.57}, "frequency_below_which_heat_is_carried_cm-1": {"50%": 98, "90%": 417}, "percent_of_heat_by_frequency_cm-1": {"0 to 100": 50, "100 to 200": 25, "200 to 300": 9, "300 to 400": 6, "400 to 500": 3, "500 to 600": 3, "over 600": 5}, "percent_of_heat_by_branch": {"1": 17, "2": 22, "3": 17, "4": 0, "5": 1, "6": 0, "7 to 78": 44}, "modes_that_carry_the_most_heat": [{"branch": 2, "at": "q = (1/7, 0, 0)", "equivalent_wavevectors": 6, "frequency_cm-1": 50, "speed_km_per_s": 5.2, "lifetime_ps": 22, "percent_of_heat": 7.4}, {"branch": 2, "at": "q = (1/7, 0, 1/5)", "equivalent_wavevectors": 12, "frequency_cm-1": 66, "speed_km_per_s": 5.0, "lifetime_ps": 14, "percent_of_heat": 7.2}, {"branch": 3, "at": "q = (1/7, 0, 0)", "equivalent_wavevectors": 6, "frequency_cm-1": 86, "speed_km_per_s": 7.9, "lifetime_ps": 8.3, "percent_of_heat": 6.7}, {"branch": 1, "at": "q = (1/7, 0, 1/5)", "equivalent_wavevectors": 12, "frequency_cm-1": 62, "speed_km_per_s": 4.7, "lifetime_ps": 12, "percent_of_heat": 5.5}, {"branch": 3, "at": "q = (0, 0, 1/5)", "equivalent_wavevectors": 2, "frequency_cm-1": 68, "speed_km_per_s": 9.2, "lifetime_ps": 20, "percent_of_heat": 5.3}, {"branch": 3, "at": "q = (1/7, 0, 1/5)", "equivalent_wavevectors": 12, "frequency_cm-1": 101, "speed_km_per_s": 6.2, "lifetime_ps": 5.5, "percent_of_heat": 4.5}, {"branch": 1, "at": "q = (1/7, 0, 0)", "equivalent_wavevectors": 6, "frequency_cm-1": 50, "speed_km_per_s": 4.8, "lifetime_ps": 12, "percent_of_heat": 3.6}, {"branch": 1, "at": "q = (0, 0, 1/5)", "equivalent_wavevectors": 2, "frequency_cm-1": 38, "speed_km_per_s": 5.3, "lifetime_ps": 37, "percent_of_heat": 3.4}], "heat_capacity_weighted_anharmonic_linewidth_percent_of_frequency": 1.6, "cubic_forces_at_classical_thermal_displacements_percent_of_harmonic": 17, "four_phonon_percent_of_heat_carrying_phonons_scattering": 13, "tunnelling_percent_of_conductivity": 11}, "structure": {"cell": {"a": 5.898, "c": 9.603}, "sites": [["Sr", "2b", "1/3", "2/3", 0], ["Sc", "2b", "1/3", "2/3", 0.3727], ["Si", "2a", 0, 0, 0.4463], ["Si", "6c", 0.1737, 0.8263, 0.6826], ["N", "2a", 0, 0, 0.2546], ["N", "6c", 0.1572, 0.8428, 0.5051], ["N", "6c", 0.4921, 0.5079, 0.7393]], "relaxed_in": "r²SCAN", "starting_structure": "a calculated one from the Materials Cloud three-dimensional crystals database, as copied in the data set Massive Atomic Diversity"}, "ground_state": {"method": "r²SCAN", "program": "dft", "energy_above_hull_meV_per_atom": 0, "magnetic_order": "none"}, "notes_on_the_results": {"notes": ["The conductivity would be 16% higher without four-phonon scattering, and unchanged in the relaxation-time approximation.", "Our own correction for the longest sound waves, which phono3py's mesh samples poorly, gives 15% of the conductivity.", "Tunnelling isn't calculated again for the mean values without four-phonon scattering, with one isotope of each element and in grains, but is held at 0.65 W/(m K).", "By the fitted force constants, the lowest optical mode at Γ is 102 cm⁻¹, moving the atoms mostly perpendicular to c, with 81% of its kinetic energy on N (70% on N2 and 10% on N3) and 19% on Si (19% on Si2); and the lowest mode of the waves that double the cell, at A, is 85 cm⁻¹, moving the atoms mostly perpendicular to c, with 57% of its kinetic energy on Sr, 19% on Si (15% on Si2) and 15% on N.", "A separate calculation of its harmonic spectrum, by frozen waves, found no imaginary mode at its own wavevectors."]}, "run_times": {"this_property": ["Drawing of randomly displaced supercells: 3 s on 4 vCPUs (AMD EPYC).", "r²SCAN single point, 58 runs: from 11 s (130 atoms, 3 k-points) to 39 s (130 atoms, 6 k-points) on 16 vCPUs (AMD EPYC), summing to 18 min.", "r²SCAN DFPT permittivity and Born charges with their ground state (26 atoms, 48 k-points, further k-points of its own for the field's response): 22 s on 16 vCPUs (AMD EPYC).", "phono3py and FourPhonon, phonon Boltzmann transport with three-phonon scattering and randomly sampled four-phonon processes, after a fit of force constants to given forces (26 atoms, 245 three-phonon q-points): 5.0 min on 16 vCPUs (AMD EPYC).", "Together these used 6.2 vCPU-hours."]}}